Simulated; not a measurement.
{"material": "amorphous SiO₂/largely crystalline HfO₂ with an oxide layer of 75% Gd and 25% Mg", "family": "dipole layers between amorphous silica and largely crystalline hafnia", "design": {"dopant": "Gd", "codopant": "Mg", "share": 25}, "added_cations_1e14_per_cm2": {"Gd": 5.44, "Mg": 1.81}, "method": "Learned potentials made this structure. NEP89 quenched the two films, and PET-MAD relaxed them, and then, with every mass set to 25 u, melted the middle of the stack at 5000 K, held it at 3200 K for 4.5 ps, cooled it to 1400 K in 9 ps and then to 100 K, and relaxed it. r²SCAN in VASP at 420 eV (PAW, Γ point, dipole correction) then relaxed it for up to 12 steps, towards 0.12 eV/Å. Atoms tagged 0 stayed where the potentials put them, and those tagged 2 moved as one body. A threshold shift is the vacuum step of a blank, which is the same stack with a layer of HfO₂, less this stack's. The learned potential is poor for open 4f shells, so it melted Y in place of Gd, and only the DFT relaxation tells the two apart. There Gd is trivalent, with its 4f electrons held in the core, so their levels are left out of the gap. Our DFT code has no PAW file of Eu, Gd or Yb with 4f in the core, so VASP calculated these cells. The undoped ones are our DFT code's.", "check_against_measurements": "This method missed its check: for six elements, differences between mean shifts were 0.32 V off, where 0.25 was allowed and predicting no change gives 0.44. That supports a large change's direction, and not its size. The other quantities are unchecked. Measured with Gd alone, in other stacks: about −0.35 V from a cap of unknown dose, though +0.11 V without the gate's silicon overlayer (Caraveo-Frescas et al., Applied Physics Letters, 2012).", "limits": "There is no silicon channel, gate metal or fixed charge, and the layer was put at the interface by hand. The potentials have no explicit long-range electrostatics. PET-MAD's energies favour large dipoles more than r²SCAN's do, so it probably exaggerates differences between layers. The slab's free faces can set its gap. The melt's height is fixed by an assumed volume for each oxide, which the added thickness mostly repeats.", "note": "This is one small glass. Its step scatters from glass to glass by 0.6 to 1.2 V, depending on the layer, so only the mean of many is a prediction. A state's shares are of its weight inside VASP's PAW spheres, and another division would give other shares.", "zero_of_the_shifts": "The blank only adds HfO₂ to HfO₂, which should shift nothing, yet its vacuum step lies 0.26 ± 0.05 V from that of the stack with no layer, for an unknown cause. So the zero of these shifts is unsure by about that much, and those from the blank were mostly more negative than the measured ones.", "threshold_shift_of_all_cells_V": {"mean": -0.456, "standard_error": 0.075, "cells": 126, "mean_from_the_stack_with_no_layer": -0.186}, "r2SCAN": {"vacuum_step_hafnia_less_silica_eV": -1.934, "slab_gap_eV": 3.829, "highest_filled_state_shares": {"O": 0.92, "Si": 0.0, "Hf": 0.06, "Gd": 0.02, "Mg": 0.0}, "lowest_empty_state_shares": {"O": 0.16, "Si": 0.0, "Hf": 0.81, "Gd": 0.03, "Mg": 0.0}, "threshold_shift_V": 0.763, "largest_force_left_eV_per_angstrom": 0.085, "dopants": {"Gd": {"effective_coordination_number": 5.15, "oxygen_bond_angstrom": 2.292, "share_of_its_oxygens_on_Si": 0.44, "share_of_its_oxygens_on_Hf": 0.6}, "Mg": {"effective_coordination_number": 3.87, "oxygen_bond_angstrom": 1.96, "share_of_its_oxygens_on_Si": 0.43, "share_of_its_oxygens_on_Hf": 0.43}}, "Si_O_Si_bridges": 42, "oxygens_on_one_Si": 12, "O_O_bonds": 0}, "structure_from_the_learned_potentials": {"cell_angstrom": [10.5, 10.5, 29.0], "elements": "O O O O O Si Si O O O O O O O Si O O Si O O O Si Si Si Si O O Si O O O Si O Si O O O O O O O Si O O O Si O Si O O Si Si O O Si O Si O O Si Si O O O Si O Si O O Si O Si Hf Hf Hf Hf Hf O O O O Hf O O Hf O Hf Hf Hf O O O O Hf O Hf O O O O O O O O O O O O O O O Hf Hf O Hf O Hf O O O Hf O Hf O O O O Hf O Hf O Hf Hf Hf O O O O O O O O O Hf O O Gd Gd O Gd Gd O Gd O O Gd O Mg O O O O Mg", "tags": "1110111100111110000111101000101100000110110110000100000100101100011000012121212121222121221112221112222122112112122122121111221111112122122122111111111111111111111", "positions_angstrom": [[8.891, 6.204, 15.84], [2.107, 7.587, 10.454], [2.006, 4.769, 10.104], [6.349, 4.383, 5.779], [6.834, 8.877, 9.465], [2.675, 6.094, 10.764], [1.075, 5.304, 13.057], [5.835, 5.08, 11.615], [3.03, 7.819, 6.132], [0.044, 4.913, 8.51], [10.339, 0.426, 9.838], [8.047, 3.913, 11.959], [7.666, 8.456, 12.191], [5.451, 7.719, 11.349], [3.107, 1.023, 11.079], [4.617, 9.996, 6.3], [5.6, 1.878, 5.786], [1.66, 4.864, 8.566], [2.139, 3.711, 7.534], [2.507, 5.779, 12.332], [4.093, 6.005, 10.04], [6.544, 3.575, 11.514], [2.454, 8.845, 9.443], [7.954, 4.515, 6.044], [5.559, 6.311, 10.567], [3.749, 8.804, 8.48], [10.024, 2.492, 7.465], [2.183, 3.877, 5.913], [6.386, 2.962, 10.032], [4.959, 3.397, 7.859], [1.671, 1.784, 11.134], [9.509, 3.465, 11.494], [3.728, 3.622, 5.483], [8.817, 10.15, 6.18], [9.662, 0.844, 5.448], [1.021, 2.878, 5.318], [1.15, 9.013, 8.478], [9.011, 8.653, 14.421], [6.526, 6.355, 9.283], [2.187, 6.271, 7.971], [0.06, 4.591, 11.967], [8.089, 4.982, 15.113], [5.723, 0.973, 8.258], [9.649, 8.46, 10.024], [2.794, 10.076, 10.421], [6.803, 7.678, 8.33], [1.872, 5.429, 5.504], [10.202, 9.527, 8.962], [5.679, 7.827, 7.162], [3.456, 0.801, 12.672], [5.149, 3.364, 6.231], [10.038, 2.383, 5.837], [9.385, 9.998, 7.681], [8.171, 4.303, 7.659], [5.798, 0.552, 6.676], [4.053, 1.915, 10.097], [9.48, 3.697, 8.407], [8.848, 3.365, 5.297], [9.799, 1.973, 12.048], [4.233, 8.568, 6.966], [6.524, 8.964, 11.104], [9.321, 3.217, 9.908], [7.244, 10.468, 6.296], [8.555, 5.945, 5.527], [9.135, 7.288, 6.246], [5.857, 2.802, 12.733], [5.252, 2.304, 9.063], [8.223, 7.359, 7.605], [0.26, 7.228, 6.424], [1.817, 6.752, 6.46], [8.934, 8.699, 5.445], [0.292, 0.929, 11.292], [0.98, 1.39, 23.266], [7.997, 6.716, 17.763], [3.574, 3.14, 22.182], [10.134, 8.38, 19.503], [8.823, 6.64, 22.158], [5.986, 2.978, 18.96], [2.458, 4.888, 21.886], [7.146, 8.358, 18.917], [7.703, 4.89, 21.874], [5.185, 4.762, 19.538], [4.945, 3.144, 23.655], [7.387, 10.134, 23.692], [6.239, 1.388, 23.278], [3.922, 10.09, 20.077], [3.575, 6.641, 22.179], [7.16, 7.901, 14.328], [8.821, 10.139, 22.157], [2.132, 3.137, 23.703], [3.852, 4.885, 18.004], [2.183, 6.988, 16.444], [1.481, 4.37, 14.246], [6.24, 4.889, 23.275], [10.19, 3.139, 23.633], [0.984, 4.887, 23.268], [9.083, 3.719, 14.893], [5.43, 9.106, 14.451], [0.805, 2.78, 19.378], [4.984, 1.396, 21.696], [4.985, 8.39, 21.695], [7.388, 6.64, 23.689], [2.13, 6.64, 23.695], [1.493, 8.166, 19.136], [7.704, 8.389, 21.871], [10.232, 1.393, 21.677], [6.511, 5.825, 18.696], [8.809, 3.134, 20.06], [10.232, 8.394, 21.678], [4.086, 6.746, 19.966], [6.663, 0.901, 15.738], [6.241, 8.387, 23.273], [5.225, 8.599, 19.393], [7.388, 3.141, 23.691], [0.984, 8.391, 23.266], [4.246, 8.176, 17.656], [3.573, 10.143, 22.178], [4.944, 10.143, 23.65], [5.969, 0.113, 18.56], [2.129, 10.14, 23.699], [3.829, 8.12, 15.539], [9.234, 6.624, 19.936], [2.462, 3.425, 18.361], [9.262, 10.171, 19.932], [10.191, 6.641, 23.633], [4.944, 6.641, 23.655], [1.45, 5.278, 18.938], [4.748, 1.385, 19.51], [0.984, 1.479, 14.805], [2.707, 6.793, 18.336], [7.024, 7.955, 16.337], [10.118, 4.73, 19.516], [8.821, 3.14, 22.158], [9.774, 1.568, 19.449], [2.456, 1.392, 21.883], [10.232, 4.888, 21.68], [9.404, 1.34, 17.451], [2.459, 8.393, 21.885], [4.982, 4.894, 21.695], [1.317, 3.28, 16.72], [10.188, 10.145, 23.632], [7.703, 1.389, 21.88], [9.542, 8.263, 17.573], [10.239, 2.463, 15.906], [9.083, 4.931, 17.948], [0.327, 6.713, 13.444], [5.229, 4.701, 14.038], [9.838, 8.31, 12.146], [6.722, 4.352, 15.785], [7.562, 9.951, 17.202], [5.515, 0.72, 13.563], [3.705, 1.896, 17.842], [0.222, 7.624, 15.504], [4.32, 2.946, 15.055], [6.038, 10.387, 11.627], [5.722, 2.572, 16.68], [7.326, 5.864, 13.911], [2.405, 2.93, 15.019], [3.636, 3.174, 20.11], [2.207, 9.006, 14.791], [4.523, 6.553, 14.705], [0.486, 10.171, 12.314], [1.813, 0.06, 13.72]]}, "structure_after_r2SCAN": {"cell_angstrom": [10.5, 10.5, 29.0], "elements": "O O O O O Si Si O O O O O O O Si O O Si O O O Si Si Si Si O O Si O O O Si O Si O O O O O O O Si O O O Si O Si O O Si Si O O Si O Si O O Si Si O O O Si O Si O O Si O Si Hf Hf Hf Hf Hf O O O O Hf O O Hf O Hf Hf Hf O O O O Hf O Hf O O O O O O O O O O O O O O O Hf Hf O Hf O Hf O O O Hf O Hf O O O O Hf O Hf O Hf Hf Hf O O O O O O O O O Hf O O Gd Gd O Gd Gd O Gd O O Gd O Mg O O O O Mg", "tags": "1110111100111110000111101000101100000110110110000100000100101100011000012121212121222121221112221112222122112112122122121111221111112122122122111111111111111111111", "positions_angstrom": [[9.017, 6.253, 15.76], [2.128, 7.586, 10.47], [2.029, 4.766, 10.098], [6.349, 4.383, 5.779], [6.831, 8.896, 9.435], [2.702, 6.086, 10.757], [1.153, 5.22, 13.034], [5.874, 5.126, 11.577], [3.03, 7.819, 6.132], [0.044, 4.913, 8.51], [10.316, 0.414, 9.844], [8.113, 4.017, 11.85], [7.646, 8.485, 12.148], [5.43, 7.763, 11.308], [3.111, 1.049, 11.057], [4.617, 9.996, 6.3], [5.6, 1.878, 5.786], [1.66, 4.864, 8.566], [2.139, 3.711, 7.534], [2.589, 5.724, 12.328], [4.107, 6.013, 10.008], [6.613, 3.642, 11.425], [2.458, 8.852, 9.445], [7.954, 4.515, 6.044], [5.56, 6.349, 10.541], [3.749, 8.804, 8.48], [10.024, 2.492, 7.465], [2.183, 3.877, 5.913], [6.422, 2.992, 9.97], [4.959, 3.397, 7.859], [1.651, 1.774, 11.112], [9.557, 3.444, 11.471], [3.728, 3.622, 5.483], [8.817, 10.15, 6.18], [9.662, 0.844, 5.448], [1.021, 2.878, 5.318], [1.15, 9.013, 8.478], [9.06, 8.656, 14.334], [6.55, 6.362, 9.281], [2.187, 6.271, 7.971], [0.142, 4.534, 11.936], [8.228, 5.056, 14.994], [5.723, 0.973, 8.258], [9.64, 8.427, 9.98], [2.807, 10.085, 10.424], [6.803, 7.678, 8.33], [1.872, 5.429, 5.504], [10.202, 9.527, 8.962], [5.679, 7.827, 7.162], [3.478, 0.868, 12.65], [5.149, 3.364, 6.231], [10.038, 2.383, 5.837], [9.385, 9.998, 7.681], [8.171, 4.303, 7.659], [5.798, 0.552, 6.676], [4.059, 1.946, 10.087], [9.48, 3.697, 8.407], [8.848, 3.365, 5.297], [9.777, 1.947, 12.059], [4.233, 8.568, 6.966], [6.508, 9.007, 11.062], [9.389, 3.158, 9.893], [7.244, 10.468, 6.296], [8.555, 5.945, 5.527], [9.135, 7.288, 6.246], [5.961, 2.858, 12.645], [5.262, 2.31, 9.052], [8.223, 7.359, 7.605], [0.26, 7.228, 6.424], [1.817, 6.752, 6.46], [8.934, 8.699, 5.445], [0.28, 0.907, 11.294], [1.249, 1.527, 23.116], [8.186, 6.817, 17.653], [3.843, 3.277, 22.031], [10.355, 8.503, 19.372], [9.092, 6.777, 22.008], [6.216, 3.095, 18.882], [2.727, 5.026, 21.736], [7.323, 8.473, 18.805], [7.972, 5.028, 21.723], [5.401, 4.867, 19.405], [5.214, 3.281, 23.505], [7.656, 10.271, 23.541], [6.508, 1.525, 23.127], [4.162, 10.219, 19.949], [3.844, 6.779, 22.028], [7.182, 7.945, 14.248], [9.09, 10.277, 22.007], [2.4, 3.274, 23.552], [4.085, 4.989, 17.874], [2.404, 6.996, 16.323], [1.554, 4.214, 14.18], [6.509, 5.027, 23.125], [10.458, 3.276, 23.483], [1.253, 5.024, 23.118], [9.218, 3.8, 14.74], [5.512, 9.208, 14.427], [1.048, 2.91, 19.255], [5.253, 1.533, 21.546], [5.254, 8.527, 21.544], [7.657, 6.777, 23.539], [2.399, 6.777, 23.545], [1.686, 8.224, 18.966], [7.973, 8.526, 21.72], [10.5, 1.53, 21.526], [6.725, 5.931, 18.59], [9.07, 3.269, 19.928], [10.501, 8.531, 21.528], [4.305, 6.877, 19.832], [6.904, 0.946, 15.574], [6.51, 8.524, 23.123], [5.416, 8.719, 19.246], [7.657, 3.278, 23.541], [1.252, 8.528, 23.116], [4.413, 8.292, 17.527], [3.842, 10.28, 22.028], [5.213, 10.28, 23.5], [6.184, 0.266, 18.393], [2.398, 10.278, 23.549], [3.969, 8.199, 15.443], [9.473, 6.752, 19.818], [2.689, 3.531, 18.223], [9.53, 10.312, 19.781], [10.459, 6.778, 23.482], [5.213, 6.778, 23.504], [1.682, 5.365, 18.773], [4.982, 1.509, 19.383], [1.119, 1.447, 14.728], [2.933, 6.867, 18.203], [7.174, 8.014, 16.251], [10.362, 4.858, 19.392], [9.09, 3.278, 22.008], [10.022, 1.712, 19.293], [2.725, 1.529, 21.733], [10.501, 5.025, 21.53], [9.64, 1.552, 17.308], [2.728, 8.531, 21.735], [5.251, 5.032, 21.545], [1.589, 3.29, 16.6], [10.457, 10.283, 23.482], [7.972, 1.526, 21.73], [9.713, 8.358, 17.462], [10.471, 2.612, 15.734], [9.317, 5.064, 17.847], [0.424, 6.627, 13.443], [5.341, 4.742, 13.964], [9.85, 8.224, 12.103], [6.87, 4.421, 15.683], [7.813, 10.03, 17.046], [5.605, 0.825, 13.524], [3.921, 1.984, 17.742], [0.387, 7.685, 15.432], [4.526, 2.864, 14.945], [6.031, 10.437, 11.554], [5.974, 2.586, 16.596], [7.463, 5.933, 13.802], [2.619, 2.803, 14.878], [3.869, 3.301, 19.978], [2.304, 9.016, 14.706], [4.804, 6.692, 14.611], [0.497, 10.13, 12.286], [1.881, 0.034, 13.624]]}, "run_times": ["melt and quench of 2 cells with the learned potential PET-MAD, 64 runs (163 atoms): 2,871 to 4,697 s each on 4 vCPUs (AMD EPYC).", "r²SCAN relaxation in VASP, 126 runs (163 atoms): 988 to 4,144 s each on 16 vCPUs (AMD EPYC, Intel Xeon).", "HSE06 single point in VASP, 4 runs (163 atoms): 1,244 to 1,640 s each on 16 vCPUs (AMD EPYC, Intel Xeon)."]}